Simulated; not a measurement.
{"formula": "Ba(AsF6)2", "space_group": "P1", "property": "point defect", "of": {"defect": "Si on As's site", "site": ["As", "1a", 0.9002, 0.6747, 0.7371]}, "method": {"name": "r²SCAN+rVV10 supercell at one k-point, searched from several starting structures in PBEsol, corrected for its size, and set against HSE06's band edges", "program": "VASP 6.6.1, with our DFT code for the band edges and the permittivity, and pydefect 0.10.1 for the correction", "known_error": "Twenty-four acceptors' levels were 0.26 eV from measured ones on average, and mostly too deep, and localised holes were up to 0.8 eV too deep; formation energies were 0.5 eV off for Schottky and Frenkel pairs, nearly all in halides, and a like calculation of neutral oxygen vacancies was 0.8 eV off."}, "notes": ["Charges from +1 to −1 were calculated, in a supercell of 60 atoms whose images lie 9.8 Å apart. There, at one mean-value k-point, away from Γ, VASP relaxed eleven defect structures with PBEsol, and then, with r²SCAN+rVV10, the best at each charge that the defect held. A relaxation stops, often at its first step in the second functional, once it is predicted to gain under 4 meV more in the first or 8 meV in the second, and that gain is counted. One that runs out of steps may have up to 50 meV left. The size correction (after Kumagai and Oba) uses a static permittivity of 3.8 to 4.9 by axis. Of two sites it is on the one that is lowest at a charge of −1, by 0.03 eV in PBEsol. Its other charges were started only there, and on another site its levels may differ.", "The remaining notes are on the crystal's structure and ground state.", "The gap of a halide in r²SCAN+rVV10 is typically 25 to 35% too narrow, by our tests."], "caution": "Some of these results are doubtful; see the notes after them.", "structure": {"cell": {"a": 4.907, "b": 5.307, "c": 9.556, "alpha": 76.6, "beta": 74.54, "gamma": 62.52}, "sites": [["Ba", "1a", 0, 0, 0], ["As", "1a", 0.4859, 0.5433, 0.2646], ["As", "1a", 0.9002, 0.6747, 0.7371], ["F", "1a", 0.0508, 0.512, 0.9065], ["F", "1a", 0.1001, 0.8836, 0.7138], ["F", "1a", 0.0845, 0.7476, 0.2861], ["F", "1a", 0.2105, 0.407, 0.652], ["F", "1a", 0.4546, 0.4612, 0.0965], ["F", "1a", 0.4509, 0.2412, 0.3538], ["F", "1a", 0.5191, 0.8523, 0.1496], ["F", "1a", 0.5228, 0.6446, 0.4104], ["F", "1a", 0.5892, 0.9331, 0.8489], ["F", "1a", 0.6913, 0.4653, 0.7942], ["F", "1a", 0.7356, 0.8453, 0.5885], ["F", "1a", 0.8889, 0.3548, 0.2093]], "relaxed_in": "r²SCAN+rVV10", "starting_structure": "a guess, made by putting other elements into another crystal's structure, and relaxing or resizing it with learned potentials"}, "values": {"host_band_gap_eV": 8.05, "stable_charges": [0, -1], "further_charges_may_be_stable": true, "transition_levels": [{"charges": "0/-1", "above_valence_band_eV": 4.38, "below_conduction_band_eV": 3.67, "kind": "hole localised at the defect"}], "formation_energy_with_fermi_level_at_valence_band_top_eV": {"0": 0.35, "-1": 4.73}, "formation_energy_with_fermi_level_in_mid_gap_eV": 0.35, "growth_for_these_energies": {"favours_the_defect": "most", "chemical_potentials_from_elements_at_0_K_eV": {"Si": -12.64, "As": -8.29}, "in_equilibrium_with": ["F₂ gas at 1000 K and 1 bar", "solid SiF₄ from the Materials Project", "solid BaSiF₆ from the Materials Project"]}, "unpaired_electrons": {"0": 1, "-1": 0}, "capture_of_a_carrier": {"charge_before": 0, "captures": "electron", "zero_phonon_line_eV": 3.67, "relaxation_energy_eV": 2.53, "mean_phonon_energy_meV": 66, "huang_rhys_factor": null, "classical_barrier_to_nonradiative_capture_eV": 0.13, "emission_peak_if_radiative_eV": 1.14, "emission_width_at_300_K_eV": 1.04}}, "ground_state": {"method": "r²SCAN+rVV10", "program": "our DFT code", "energy_above_hull_meV_per_atom": 0, "magnetic_order": "none"}, "notes_on_the_results": {"notes": ["Aligned by the mean electrostatic potential, HSE06's valence-band top lies 1.18 eV below r²SCAN+rVV10's, and its conduction-band bottom 0.56 eV above r²SCAN+rVV10's, whose gap is 6.32 eV with the supercell's settings. Unless it is said below, a deep level stays put while those edges move, so its depth changes by that edge's shift.", "At the level (0/−1) the hole is localised on a pair of F that were 2.46 Å apart. Its energy is taken from the orbital that it empties, in the distorted cell with that orbital filled, since r²SCAN would spread it out, and moves with the valence-band top from r²SCAN to HSE06. It isn't known whether the defect can turn positive, since no starting structure put a second hole into the first one's distortion.", "At a charge of −1, it has 6 F at 1.60 to 1.82 Å, where As had 6 F at 1.68 to 1.82 Å, and lies 0.3 Å off the site. At a charge of 0 the defect has the localised hole. It is shared by two F, which close from 2.46 to 1.97 Å and hold 52% and 47% of its orbital.", "At a charge of 0 the defect can capture an electron from the conduction-band bottom, which frees 3.67 eV. The atoms then move, by 6.9 amu^½ Å in mass-weighted distance, and give 2.53 eV to phonons, so the emission peaks at 1.14 eV. Of that relaxation, 0.60 eV is the correction for the cell's size, mostly for the ions' polarisation beyond it. The motion and its forces are only those within the cell. By the forces that set off that motion, the phonons' mean energy is 66 meV, and so the Huang–Rhys factor is 38. That makes the band 0.96 eV wide at half its height in the cold, and 1.04 eV at 300 K. The two states' parabolas cross 0.13 eV up, which is the classical barrier to capture without light. Any error in HSE06's gap passes into these energies. Stiff modes rule the phonons' mean energy, and far softer ones the atoms' motion, so that Huang–Rhys factor can't be trusted. The electron is taken from its band's edge, though by this method it first traps itself in this crystal, by 2.01 eV, which would lower the zero-phonon line by as much. In our tests in GaN, this method's emission peaks were 0.15 to 0.9 eV too low.", "These further numbers aren't settled. A state at a charge of +1 isn't counted, since this method can't put a further, loosely held hole on the same footing as the trapped first one. If it is counted, then by r²SCAN+rVV10's own states, at +1, 0 and −1, without the trapped one, (+1/0) lies 0.65 eV above the valence-band top.", "By this method a hole also traps itself in the perfect crystal, by 1.71 eV, so no more than the rest of its depth binds it to the defect.", "F₂ is taken as no richer than at 1000 K and 1 bar, and all else is at 0 K. With the Fermi level less than 3.32 eV below the conduction-band bottom its energy is below zero, so it would form until it had pushed the Fermi level back.", "Only the nearest neighbours are listed, so longer bonds may be left out. HSE06 often makes so wide a gap too narrow, by a few tenths of an eV or, in the widest, by over 2 eV, so levels may lie further from one edge or both than is given, and one just inside the true gap may be missed. The edges' error also passes into the formation energies of charged states, and of those with a shallow or localised carrier."]}, "run_times": {"this_property": ["Our DFT code, r²SCAN single point (15 atoms, 60 k-points): 22 s on 4 vCPUs (AMD EPYC).", "Our DFT code, r²SCAN single point (15 atoms, 192 k-points): 12 s on 16 vCPUs (AMD EPYC).", "Our DFT code, r²SCAN single point with band energies, 2 runs (15 atoms, 60 k-points): 9 s (bands at 52 k-points) and 17 s (bands at 176 k-points) on 16 vCPUs (AMD EPYC).", "Our DFT code, HSE06 single point with band energies (15 atoms, 24 k-points, bands at 2 k-points): 84 s on 16 vCPUs (AMD EPYC).", "Our DFT code, r²SCAN single point with band energies (15 atoms, 96 k-points, bands at 4 k-points): 11 s on 16 vCPUs (AMD EPYC).", "Our DFT code, r²SCAN DFPT Γ-point phonons, permittivity and Born charges with their ground state (15 atoms, 60 k-points, further k-points of its own for the field's response): 45 s on 16 vCPUs (AMD EPYC).", "pydefect, finite-size charge corrections, 20 runs: 2 to 3 s each on 4 vCPUs, summing to 44 s.", "Its runs, timed or not, include those on the perfect crystal, and any on an element, but not those behind its hull of competing phases."]}}